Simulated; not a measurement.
{"material": "amorphous Zn₀.₆Zr₀.₄O₁.₄ on 4H-SiC", "family": "amorphous insulators on GaN and silicon carbide", "design": {"channel": "4H-SiC", "host": "Zn", "guest": "Zr", "share": 0.4, "nitrogen": 0}, "what": "one cell of amorphous Zn₀.₆Zr₀.₄O₁.₄", "formula": "Zn30Zr20O70", "method": "Quenched from the melt with the learned potential PET-MAD, which also gave the vibrations, and relaxed with its cell in r²SCAN (our DFT code). The gap with vibrations is from one snapshot, so its difference from the gap at rest is noisy. A gap is at Γ. It passes over one filled level for every 20 anions, and up to as many empty ones that are spread over fewer than ten atoms. The optical permittivity is from r²SCAN in VASP.", "check_against_measurements": {"summary": "Barriers for holes were compared with 18 photoemission values from three groups, mostly of simple oxides on GaN. A change of insulator within one group's values was 0.63 eV off, against 1.03 eV for predicting no change, but among the metal oxides alone it was hardly better than predicting no change. Barriers for electrons failed the same check (1.6 eV off, no better than no change), and oxynitrides, the interface's own dipole and the other properties are unchecked.", "properties": {"barrier for holes": {"bar": "missed, with an error in a change of 0.63 eV, where 0.5 was allowed and predicting no change gives 1.03", "least_change_taken_as_resolved": "0.65 eV"}}, "failed": {"barrier for electrons": "an error in a change of 1.63 eV, against a bar of 0.50 and 1.60 for predicting no change"}}, "known_limit": "Against 12 measured cases on GaN and SiC, ten of this method's conduction edges were within about 0.8 eV, as often high as low. MgO's was about 3 eV too low, and that of an oxide of Al and Ti 1.5 eV too high. So a change in the barrier for electrons between insulators was no better than predicting none.", "caveats": ["By our own rule, a cell is partly crystallised if its cations' strongest Bragg peak is over half a perfect crystal's. Glassy ones have 0.15 to 0.4 of it, and some lie between.", "The hybrid's gaps of these glasses can miss those of real films by about 2 eV either way. Silica's is 9.9 eV against a measured 8.9 (Afanas'ev and Stesmans, 2000), and MgO's barriers on GaN are 2.3 eV for holes and 0.1 for electrons, against a measured 1.2 and 2.8 (Supardan and colleagues, 2019)."], "quench_ps": 14.7, "partly_crystallised": false, "density_g_cm3": 5.206, "optical_permittivity_zz": 4.083, "gap_ev": {"r2scan": 2.968, "hse06": 4.167, "dielectric_dependent_pbe0": 4.856, "dielectric_dependent_pbe0_with_vibrations": 4.617}, "cations": {"Zn": {"anions_around": 4.067, "median_bond_angstrom": 1.979}, "Zr": {"anions_around": 6.2, "median_bond_angstrom": 2.108}}, "largest_force_left_ev_angstrom": 0.051, "structure_from_learned_potential": {"lattice_angstrom": [[11.64, 0.0, 0.0], [0.0, 11.64, 0.0], [0.0, 0.0, 11.64]], "sites_fractional": [["O", 0.5582, 0.0674, 0.7385], ["Zn", 0.9681, 0.9259, 0.1342], ["O", 0.7735, 0.1919, 0.3686], ["O", 0.8149, 0.6541, 0.8948], ["Zn", 0.2838, 0.2111, 0.4526], ["O", 0.8952, 0.6023, 0.1806], ["Zn", 0.6593, 0.294, 0.8075], ["Zr", 0.3874, 0.0298, 0.8029], ["O", 0.4615, 0.0015, 0.4109], ["Zn", 0.1248, 0.0278, 0.3351], ["O", 0.0551, 0.0346, 0.0495], ["O", 0.4094, 0.2023, 0.8585], ["O", 0.603, 0.8525, 0.5867], ["Zr", 0.1719, 0.5339, 0.8561], ["O", 0.1126, 0.7417, 0.5167], ["O", 0.2371, 0.449, 0.219], ["O", 0.0376, 0.887, 0.2854], ["O", 0.8128, 0.3671, 0.8127], ["Zn", 0.4597, 0.7868, 0.2959], ["Zn", 0.1417, 0.0823, 0.6285], ["O", 0.0583, 0.5147, 0.0159], ["O", 0.0033, 0.2585, 0.8772], ["O", 0.7163, 0.013, 0.4913], ["O", 0.5548, 0.3774, 0.7063], ["O", 0.254, 0.3855, 0.782], ["Zn", 0.7024, 0.0349, 0.8168], ["Zr", 0.7229, 0.8165, 0.4608], ["Zr", 0.8705, 0.509, 0.4946], ["Zn", 0.3757, 0.3653, 0.2639], ["Zn", 0.2735, 0.681, 0.4714], ["O", 0.8979, 0.899, 0.493], ["Zn", 0.8238, 0.1992, 0.1583], ["O", 0.5805, 0.2111, 0.5056], ["Zn", 0.0482, 0.659, 0.1189], ["Zr", 0.9221, 0.2563, 0.7127], ["O", 0.8422, 0.6821, 0.4489], ["O", 0.9933, 0.1237, 0.3638], ["Zn", 0.9957, 0.2729, 0.4335], ["O", 0.4141, 0.1672, 0.0949], ["Zr", 0.5536, 0.03, 0.565], ["O", 0.6729, 0.7982, 0.0538], ["O", 0.6635, 0.0333, 0.9895], ["O", 0.188, 0.5708, 0.6839], ["Zr", 0.1593, 0.7509, 0.6795], ["O", 0.749, 0.8886, 0.3009], ["Zr", 0.1268, 0.4932, 0.3547], ["O", 0.1968, 0.7054, 0.8587], ["Zn", 0.4681, 0.8067, 0.6709], ["O", 0.5798, 0.3081, 0.9576], ["Zn", 0.3154, 0.9265, 0.4921], ["Zn", 0.543, 0.8008, 0.9539], ["O", 0.3243, 0.7648, 0.6108], ["O", 0.0394, 0.501, 0.5193], ["O", 0.1573, 0.3227, 0.4304], ["O", 0.3125, 0.9549, 0.9502], ["Zn", 0.0359, 0.1898, 0.0295], ["Zn", 0.6402, 0.5042, 0.6544], ["O", 0.2494, 0.0092, 0.2203], ["O", 0.2365, 0.1098, 0.7595], ["O", 0.7019, 0.3124, 0.1886], ["O", 0.2191, 0.7128, 0.1107], ["O", 0.346, 0.316, 0.574], ["Zn", 0.4932, 0.377, 0.5249], ["Zr", 0.6078, 0.2392, 0.3284], ["O", 0.0881, 0.2854, 0.6532], ["O", 0.7576, 0.1755, 0.7193], ["O", 0.4504, 0.4203, 0.114], ["Zr", 0.7819, 0.6588, 0.0619], ["Zr", 0.4146, 0.0514, 0.2476], ["O", 0.5203, 0.3928, 0.3456], ["Zn", 0.5709, 0.1591, 0.0289], ["Zn", 0.6188, 0.4201, 0.0773], ["Zn", 0.2159, 0.0244, 0.0564], ["O", 0.7916, 0.5499, 0.642], ["O", 0.2016, 0.256, 0.0156], ["O", 0.5975, 0.7337, 0.3779], ["O", 0.6685, 0.5621, 0.1829], ["Zr", 0.1908, 0.4166, 0.599], ["O", 0.0073, 0.4909, 0.8045], ["O", 0.3099, 0.8094, 0.3675], ["Zn", 0.9933, 0.7602, 0.404], ["Zr", 0.8482, 0.031, 0.3666], ["O", 0.8716, 0.3237, 0.5509], ["Zn", 0.186, 0.7984, 0.2558], ["Zr", 0.6698, 0.9481, 0.1483], ["O", 0.9335, 0.3105, 0.1004], ["O", 0.784, 0.4732, 0.0322], ["O", 0.4734, 0.8606, 0.8248], ["Zr", 0.8267, 0.4485, 0.2183], ["O", 0.288, 0.477, 0.983], ["O", 0.1129, 0.9203, 0.6828], ["O", 0.5012, 0.9054, 0.1846], ["O", 0.4006, 0.2114, 0.3273], ["O", 0.7438, 0.4683, 0.3753], ["O", 0.9601, 0.4176, 0.3284], ["O", 0.8287, 0.9296, 0.7951], ["O", 0.5962, 0.1039, 0.2196], ["Zn", 0.8955, 0.8085, 0.8876], ["Zn", 0.8956, 0.6073, 0.7544], ["Zn", 0.1668, 0.2433, 0.8205], ["Zr", 0.5856, 0.5617, 0.347], ["O", 0.2115, 0.0617, 0.4766], ["O", 0.9314, 0.7845, 0.0508], ["O", 0.2629, 0.52, 0.4594], ["O", 0.4323, 0.6916, 0.0084], ["O", 0.5527, 0.5364, 0.5195], ["O", 0.9746, 0.7542, 0.7324], ["O", 0.8336, 0.0405, 0.1784], ["Zn", 0.1533, 0.3999, 0.0858], ["Zn", 0.2913, 0.7914, 0.9644], ["O", 0.3919, 0.9832, 0.6315], ["O", 0.9655, 0.095, 0.6515], ["Zn", 0.7435, 0.2059, 0.5505], ["Zr", 0.3554, 0.5862, 0.112], ["Zn", 0.4035, 0.3101, 0.7323], ["Zr", 0.3756, 0.3037, 0.9945], ["Zr", 0.9179, 0.4133, 0.9382], ["Zr", 0.9418, 0.9229, 0.6617], ["O", 0.4351, 0.6165, 0.2624], ["O", 0.0915, 0.6507, 0.2937]]}, "structure_after_r2scan": {"lattice_angstrom": [[11.551, 0.336, 0.257], [0.336, 11.601, 0.083], [0.257, 0.083, 11.693]], "sites_fractional": [["O", 0.5642, 0.0483, 0.7368], ["Zn", 0.978, 0.9265, 0.1252], ["O", 0.7737, 0.1866, 0.3681], ["O", 0.8471, 0.6292, 0.9033], ["Zn", 0.2853, 0.2069, 0.4597], ["O", 0.9042, 0.5912, 0.1727], ["Zn", 0.6588, 0.3081, 0.812], ["Zr", 0.3914, 0.0283, 0.805], ["O", 0.4598, 0.9986, 0.4127], ["Zn", 0.1305, 0.0273, 0.3398], ["O", 0.0663, 0.0365, 0.0456], ["O", 0.4129, 0.2041, 0.8513], ["O", 0.6085, 0.8426, 0.5864], ["Zr", 0.1767, 0.5326, 0.8546], ["O", 0.1162, 0.7433, 0.5161], ["O", 0.2306, 0.4429, 0.2162], ["O", 0.0354, 0.895, 0.2842], ["O", 0.8123, 0.3772, 0.8138], ["Zn", 0.4567, 0.7892, 0.2823], ["Zn", 0.142, 0.0806, 0.6394], ["O", 0.0618, 0.5099, 0.0044], ["O", 0.9974, 0.2613, 0.8832], ["O", 0.7096, 0.9963, 0.4687], ["O", 0.5459, 0.3971, 0.7272], ["O", 0.2451, 0.3781, 0.7829], ["Zn", 0.7062, 0.0376, 0.8196], ["Zr", 0.7208, 0.811, 0.4495], ["Zr", 0.8618, 0.506, 0.4964], ["Zn", 0.3779, 0.3633, 0.2576], ["Zn", 0.2754, 0.6819, 0.4576], ["O", 0.8981, 0.8912, 0.4926], ["Zn", 0.8257, 0.2038, 0.1814], ["O", 0.5838, 0.1979, 0.5132], ["Zn", 0.05, 0.6576, 0.1154], ["Zr", 0.9188, 0.2522, 0.7209], ["O", 0.845, 0.6758, 0.4427], ["O", 0.9909, 0.1216, 0.3675], ["Zn", 0.996, 0.2667, 0.4379], ["O", 0.416, 0.1736, 0.0992], ["Zr", 0.5552, 0.0223, 0.5643], ["O", 0.6773, 0.8004, 0.0422], ["O", 0.6731, 0.0341, 0.9893], ["O", 0.2005, 0.5684, 0.6806], ["Zr", 0.1678, 0.748, 0.6754], ["O", 0.7635, 0.8757, 0.286], ["Zr", 0.1236, 0.4891, 0.3576], ["O", 0.2064, 0.7053, 0.8536], ["Zn", 0.4686, 0.799, 0.6647], ["O", 0.5806, 0.3038, 0.9623], ["Zn", 0.3189, 0.9232, 0.4943], ["Zn", 0.5453, 0.804, 0.9519], ["O", 0.3298, 0.7671, 0.5933], ["O", 0.0327, 0.5038, 0.5267], ["O", 0.1542, 0.3221, 0.4377], ["O", 0.3272, 0.9603, 0.9598], ["Zn", 0.0227, 0.1896, 0.035], ["Zn", 0.6192, 0.5122, 0.6459], ["O", 0.2535, 0.0339, 0.2233], ["O", 0.2335, 0.1014, 0.7701], ["O", 0.6967, 0.3203, 0.2015], ["O", 0.2119, 0.7074, 0.1078], ["O", 0.3375, 0.3193, 0.5747], ["Zn", 0.4198, 0.4417, 0.5017], ["Zr", 0.6005, 0.2391, 0.3416], ["O", 0.0857, 0.271, 0.6576], ["O", 0.7518, 0.1821, 0.7276], ["O", 0.4534, 0.4226, 0.1143], ["Zr", 0.7858, 0.6578, 0.0649], ["Zr", 0.4188, 0.0544, 0.2516], ["O", 0.5102, 0.4007, 0.353], ["Zn", 0.5834, 0.162, 0.0482], ["Zn", 0.6204, 0.4157, 0.0772], ["Zn", 0.2288, 0.053, 0.0595], ["O", 0.7752, 0.5558, 0.6415], ["O", 0.206, 0.2491, 0.0141], ["O", 0.5916, 0.7382, 0.3726], ["O", 0.6781, 0.5764, 0.1946], ["Zr", 0.1712, 0.4121, 0.6097], ["O", 0.0171, 0.4842, 0.7894], ["O", 0.3034, 0.8154, 0.3561], ["Zn", 0.9946, 0.7581, 0.4082], ["Zr", 0.8554, 0.0201, 0.3597], ["O", 0.8689, 0.3212, 0.5569], ["Zn", 0.1804, 0.7923, 0.2528], ["Zr", 0.681, 0.9472, 0.1449], ["O", 0.9314, 0.318, 0.1103], ["O", 0.7727, 0.4738, 0.0369], ["O", 0.4597, 0.8418, 0.8223], ["Zr", 0.8248, 0.4482, 0.2236], ["O", 0.2953, 0.4752, 0.9781], ["O", 0.1115, 0.9166, 0.6873], ["O", 0.5096, 0.9106, 0.1808], ["O", 0.4073, 0.2148, 0.3339], ["O", 0.7356, 0.4682, 0.3842], ["O", 0.9584, 0.4208, 0.3363], ["O", 0.8299, 0.9195, 0.7962], ["O", 0.6013, 0.1073, 0.2214], ["Zn", 0.9083, 0.7954, 0.8849], ["Zn", 0.8962, 0.6019, 0.7383], ["Zn", 0.169, 0.2386, 0.837], ["Zr", 0.5792, 0.5675, 0.3453], ["O", 0.2104, 0.0618, 0.4827], ["O", 0.9316, 0.7861, 0.0498], ["O", 0.2654, 0.5168, 0.4544], ["O", 0.4383, 0.6915, 0.008], ["O", 0.5275, 0.5586, 0.5205], ["O", 0.9798, 0.7445, 0.7283], ["O", 0.839, 0.042, 0.1754], ["Zn", 0.1513, 0.393, 0.0859], ["Zn", 0.3051, 0.797, 0.9394], ["O", 0.393, 0.9819, 0.6345], ["O", 0.9568, 0.0903, 0.6545], ["Zn", 0.739, 0.2174, 0.5583], ["Zr", 0.3546, 0.5877, 0.1062], ["Zn", 0.4092, 0.3133, 0.7219], ["Zr", 0.3853, 0.3041, 0.989], ["Zr", 0.9158, 0.4275, 0.933], ["Zr", 0.9414, 0.9181, 0.6591], ["O", 0.4302, 0.6199, 0.2564], ["O", 0.0877, 0.6495, 0.298]]}, "run_times": ["r²SCAN and HSE06 on the channel's crystal in our DFT code (8 atoms): 8 s on 16 vCPUs (Intel Xeon).", "melt, quench and vibrations of the glass with PET-MAD, 6 runs (120 atoms): 1,782 to 2,508 s each on 4 vCPUs (AMD EPYC).", "r²SCAN relaxation of the glass in our DFT code, 6 runs (120 atoms): 256 to 1,045 s each on 16 vCPUs (Intel Xeon).", "levels of the glass in our DFT code, once with HSE06 and twice with dielectric-dependent PBE0, 6 runs (120 atoms): 547 to 1,359 s each on 16 vCPUs (Intel Xeon).", "melt and quench of the insulator on the channel with PET-MAD, 10 runs (288 atoms): 636 to 2,735 s each on 16 vCPUs (AMD EPYC, Intel Xeon).", "r²SCAN relaxation of the stack in our DFT code, 10 runs (384 atoms): 266 to 591 s each on 16 vCPUs (Intel Xeon)."]}